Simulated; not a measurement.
{"formula": "CsPbPaS4", "space_group": "Imma", "property": "Bader charges", "method": {"name": "r²SCAN+rVV10, with Bader's analysis of the density", "program": "our DFT code", "known_error": "In our tests on over 100 crystals, our DFT code's and VASP's mean charges of an element differed by 0.01 e in the median, and by about 0.3 e at most, in perchlorates, where our DFT code's match a calculation with all the electrons."}, "notes": ["A Bader charge is not an oxidation state: in a salt it's usually smaller, and in an alloy it also counts how the atoms share the space.", "Our own script averages the atoms' charges, and gives any maximum of the density on a bond between two like atoms of a non-metal or metalloid to those atoms.", "The values leave out spin–orbit coupling.", "The remaining notes are on the crystal's structure and ground state.", "Few compounds of Pa have been made, so a missing competing phase is likelier than usual.", "Without spin–orbit coupling, the gap in r²SCAN+rVV10 of a compound of Pb, Bi or Po can be far wider than the real one, as it is in PbTe and Bi₂Te₃.", "With spin–orbit coupling a gap in r²SCAN+rVV10 is usually too narrow, so it needn't be nearer the real one than the gap without."], "values": {"mean_charges_e": {"Cs": 0.81, "Pb": 1.07, "Pa": 2.33, "S": -1.05}, "mean_basin_volumes_Å3": {"Cs": 37.6, "Pb": 27.4, "Pa": 19.2, "S": 33.6}}, "structure": {"cell": {"a": 8.354, "b": 9.903, "c": 10.695}, "sites": [["Cs", "4e", 0, 0.25, 0.6961], ["Pb", "4a", 0, 0, 0], ["Pa", "4c", 0.25, 0.25, 0.25], ["S", "8h", 0, 0.0785, 0.2665], ["S", "8i", 0.2102, 0.25, 0.0113]], "relaxed_in": "r²SCAN+rVV10", "starting_structure": "a calculated one from the Alexandria database"}, "ground_state": {"method": "r²SCAN+rVV10", "program": "our DFT code", "energy_above_hull_meV_per_atom": 103, "magnetic_order": "none"}, "run_times": {"this_property": ["Our DFT code, r²SCAN+rVV10 single point with Bader charges (14 atoms, 96 k-points): 2.0 min on 4 vCPUs (Intel Xeon)."]}}